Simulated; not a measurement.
{"formula": "In2SbAs", "space_group": "R3m", "property": "relaxed structure and formation energy", "method": {"name": "r²SCAN+rVV10", "program": "dft", "known_error": "On compounds with a large volume per atom in our tests, it missed measured formation enthalpies by 0.06 eV per atom and volumes by 1.7% on average. Its competing phases and elements may have used any of our builds. Put on one zero, their energies agreed within 0.13 meV per atom in nine of ten, but about one magnetic run in fifty ended in another state."}, "notes": ["A learned potential took the relaxation's first steps, and DFT finished it. No distortion of lower symmetry was looked for, except any that an order of spins or orbitals brings, so the crystal may be unstable against one.", "The values with spin–orbit coupling rest on a further run, with no atom moved. All the others leave it out.", "The hull is built from a list of measured and predicted phases of these elements, in the same method. Most of those were relaxed by a learned potential and then loosely by DFT, which in a few left the potential's cell as it was.", "A label such as In1 counts that element's sites, in the structure's order.", "The formation energy is relative to fcc In, rhombohedral Sb and grey As.", "The relaxed crystal is itself among the listed phases, one from the Materials Project."], "caution": "Some of these results are doubtful; see the notes after them.", "structure": {"cell": {"a": 4.457, "c": 21.871}, "sites": [["In", "3a", 0, 0, 0], ["In", "3a", 0, 0, 0.4904], ["Sb", "3a", 0, 0, 0.6194], ["As", "3a", 0, 0, 0.1205]], "relaxed_in": "r²SCAN+rVV10", "before_relaxation": {"source": "a calculated one from the Materials Project", "space_group": "R3m", "cell": {"a": 4.54, "c": 22.204}, "sites": [["In", "3a", 0, 0, 0], ["In", "3a", 0, 0, 0.4902], ["Sb", "3a", 0, 0, 0.6198], ["As", "3a", 0, 0, 0.1204]]}}, "values": {"formation_energy_eV_per_atom": -0.253, "energy_above_hull_meV_per_atom": 27, "cohesive_energy_eV_per_atom": 3.04, "band_gap_eV": 0.0, "states_at_fermi_level_per_eV_per_atom": 0.011, "unenhanced_sommerfeld_coefficient_mJ_per_K2_per_mol_of_atoms": 0.03, "density_g_per_cm3": 5.64, "volume_Å3_per_atom": 31.36, "magnetic_order": "none", "formation_energy_with_spin_orbit_eV_per_atom": -0.255, "band_gap_with_spin_orbit_eV": 0.0, "states_at_fermi_level_with_spin_orbit_per_eV_per_atom": 0.005, "dimensions_of_bonding": 3, "is_polar": true, "nearest_neighbours_Å": {"In–As": 2.63, "In–Sb": 2.77}, "neighbours": {"In1": "1 As at 2.63 Å and 3 Sb at 2.77 Å [InAsSb₃ tetrahedron]", "In2": "3 As at 2.69 Å and 1 Sb at 2.82 Å [InAs₃Sb tetrahedron]", "Sb": "4 In (3 at 2.77 and 1 at 2.82 Å) [tetrahedron]", "As": "4 In (1 at 2.63 and 3 at 2.69 Å) [AsIn₄ tetrahedron]"}, "lowest_mixture_of_other_formulas": [{"formula": "InAs", "space_group": "F-43m", "share_of_atoms": 0.5, "formation_energy_eV_per_atom": -0.36, "structure_is_from": "the Materials Project"}, {"formula": "InSb", "space_group": "F-43m", "share_of_atoms": 0.5, "formation_energy_eV_per_atom": -0.201, "structure_is_from": "the Materials Project"}], "energy_above_that_mixture_meV_per_atom": 27}, "measured": ["Measured on InAs0.50Sb0.50 (alloy, zinc blende, F-43m): band gap 0.11 eV (film, 5 K, magneto-infrared transmission)."], "notes_on_the_results": {"notes": ["The states at the Fermi level are averaged over about 0.1 eV. The mesh of k-points doesn't resolve so few, so they and the Sommerfeld coefficient are only rough.", "Through its 1 As, In1 shares corners with 3 In (In–As–In 107°). Through its 3 As, In2 shares corners with 9 In (In–As–In 107 to 112°). That count leaves out Sb.", "Another structure of this formula, one from Alexandria in space group I-42d, lies 18 meV per atom below the crystal. That structure has a formation energy of −0.271 eV per atom and 31.2 Å³ per atom, and is listed with 8 atoms in its primitive cell. On its own mesh of k-points, that structure's gap is 0.1 eV in r²SCAN+rVV10 (a full calculation, which looks between those k-points, may find it up to 1 eV narrower, or closed).", "No moments survive from a start with parallel spins.", "Any gap is under 0.05 eV, as the valence and conduction bands touch or nearly do.", "With spin–orbit coupling it has no gap, as the valence and conduction bands touch. Without it there is none, as they touch.", "Its bands, in r²SCAN+rVV10, touch or overlap only slightly, and that functional can close a real gap."]}, "run_times": {"relaxation_and_ground_state": ["r²SCAN+rVV10 single point, 3 runs (4 atoms): from 7 s (256 k-points, light settings) to 11 s (256 k-points, spin-polarised, light settings) on 4 vCPUs (AMD EPYC), summing to 27 s.", "r²SCAN+rVV10 relaxation (4 atoms, 338 k-points, 5 steps): 11 s on 4 vCPUs (AMD EPYC).", "r²SCAN+rVV10 relaxation (4 atoms, 1,728 k-points, 5 steps): 13 s on 16 vCPUs (AMD EPYC).", "r²SCAN+rVV10 single point with band energies, 2 runs (4 atoms, 392 k-points): 5 s (bands at 3 k-points) and 15 s (bands at 180 k-points) on 4 vCPUs (AMD EPYC).", "r²SCAN+rVV10 single point with band energies (4 atoms, 392 k-points, bands at 663 k-points): 12 s on 16 vCPUs (AMD EPYC).", "r²SCAN+rVV10 single point with density of states (4 atoms, 1,323 k-points): 11 s on 16 vCPUs (AMD EPYC).", "r²SCAN+rVV10+SOC single point with density of states (4 atoms, 1,323 k-points): 38 s on 16 vCPUs (AMD EPYC).", "r²SCAN+rVV10+SOC single point with band energies, 2 runs (4 atoms, 1,323 k-points): 14 s (bands at 10 k-points) and 16 s (with a search for the band edges over many further k-points) on 16 vCPUs (AMD EPYC).", "Together these used 32 vCPU-minutes."]}}